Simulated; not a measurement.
{"formula": "NdGaO3", "space_group": "Pnma", "property": "refractive index and optical absorption", "method": {"name": "r²SCAN by independent particles, moved to HSE06's gap, without excitons, local fields, phonons or spin–orbit coupling", "program": "our DFT code"}, "notes": ["The 4f electrons of Nd are held in the core, so every transition from or to them is missing, and the real crystal can absorb light below these onsets.", "The remaining notes are on the crystal's structure and ground state.", "Nd is calculated as trivalent, with its 4f electrons held in the core, so their moment and levels are left out. Its PAW file is pslibrary's, regenerated with an added f projector that was set by agreement with VASP.", "The gap in r²SCAN is usually too narrow, but the 4f levels that are left out, above all Pr's and Tb's, can really lie inside a wide gap, and make the real one narrower still."], "caution": "The crystal's structure or ground state is in some doubt; see the notes after the results.", "values": {"refractive_index_at_long_wavelengths": 2.03, "electronic_permittivity": 4.13, "refractive_index_at_589_nm": 2.07, "refractive_index_at_589_nm_by_polarisation": {"along a": 2.07, "along b": 2.05, "along c": 2.08}, "birefringence_at_long_wavelengths": 0.033, "birefringence_at_589_nm": 0.035, "abbe_number": 46, "onset_of_direct_absorption_at_1_per_μm_eV": 5.71, "onset_above_band_gap_eV": 0.11, "onset_of_direct_absorption_at_10_per_μm_eV": 6.25, "direct_absorption_at_589_nm_per_μm": 0, "efficiency_of_an_ideal_solar_cell_0.5_μm_thick_by_direct_absorption_percent": 0.0}, "measured": ["Measured: electronic permittivity 4.26 (along c, polarized infrared reflectance).", "Measured: electronic permittivity 4.08 (along b, 295 K, infrared generalized ellipsometry).", "Measured: electronic permittivity 4.04 (along a, polarized infrared reflectance)."], "structure": {"cell": {"a": 5.516, "b": 7.721, "c": 5.433}, "sites": [["Nd", "4c", 0.0445, 0.25, 0.4893], ["Ga", "4a", 0, 0, 0], ["O", "4c", 0.4823, 0.25, 0.5802], ["O", "8d", 0.2117, 0.543, 0.7126]], "relaxed_in": "r²SCAN", "starting_structure": "a measured one from the Crystallography Open Database"}, "ground_state": {"method": "r²SCAN", "program": "our DFT code", "energy_above_hull_meV_per_atom": 0, "magnetic_order_without_4f_moments": "none"}, "notes_on_the_results": {"notes": ["Every transition is moved up by 0.98 eV, which makes the least direct gap 5.67 eV, as in HSE06. The band gap in HSE06 is 5.60 eV, and without phonons nothing is absorbed between the two.", "The transition across r²SCAN's least direct gap, at Γ, is allowed: its Kane energy 2|p|²/m is 2.80 eV, as a mean over polarisations (8.4 along a, 0.00 along b and 0.00 along c). That is summed over the 2 transitions within about 0.03 eV of the lowest. Another strong transition lies only 0.09 eV higher, and isn't counted.", "Some polarisation reaches 1 per μm at 5.68 eV, and at 5.80 eV all of them do, a spread of 0.12 eV. By axis, it is first reached at 5.68 eV along a, 5.71 eV along b and 5.80 eV along c.", "Up to 13 eV, the mean ε₂, smoothed, has a peak of 7.9 at 8.9 eV.", "The onsets share the error of HSE06's gap. In our tests on crystals other than halides to which it gave 4 to 6 eV, HSE06 missed 14 measured band gaps by 0.4 eV on average, nearly always too narrow, and 28 edges of absorption by as much, either way.", "The remaining notes are on the crystal's structure and ground state.", "Learned potentials relaxed some other structures of this formula and put them higher, and DFT didn't calculate them, so one may still be lower."], "on_the_method": {"known_error": "We have no test with 4f electrons held in the core, and in our tests on 54 other crystals with direct gaps over 1.2 eV, it missed the refractive index measured below the gap by 3% on average."}}, "run_times": {"this_property": ["Our DFT code, HSE06 single point with band energies (20 atoms, 24 k-points, bands at 5 k-points): 67 s on 16 vCPUs (AMD EPYC).", "Our DFT code, r²SCAN single point with independent-particle optics, 2 runs (20 atoms, 72 k-points): 31 s (1 k-point for the optics, 56 empty bands) and 6.0 min (74 empty bands) on 4 vCPUs (AMD EPYC).", "Together these used 44 vCPU-minutes."]}}